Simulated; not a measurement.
{"formula": "Li2In2SiSe6", "space_group": "Cc", "property": "relaxed structure and ground state", "method": {"name": "vdW-DF2", "program": "VASP 6.6.1", "in_general": "The crystal is relaxed with density functional theory in VASP, a plane-wave PAW code, using vdW-DF2, a nonlocal van der Waals functional, with spin. DFT starts from a learned potential's guess (PET-MAD or PET-OMat) where that lies near the starting structure, and from the starting structure too where the guess goes far. A few collinear magnetic orders are tried wherever a moment survives, and the relaxation keeps the starting symmetry unless such an order lowers it. All this is at 0 K, for perfectly ordered crystals, without zero-point energy, spin–orbit coupling or a Hubbard U. VASP gives the energies, forces and stresses, and our own optimiser moves the atoms and the cell, with the stress corrected for the finite cutoff."}, "values": {"volume_Å3_per_atom": 28.13, "density_g_per_cm3": 4.0, "formation_energy_eV_per_atom": -0.766, "band_gap_eV": 1.08, "least_direct_gap_eV": 1.08, "magnetic_order": "none"}, "structure": {"cell": {"a": 13.178, "b": 7.609, "c": 13.148, "beta": 110.14}, "sites": [["Li", "4a", 0, 0.1063, 0], ["Li", "4a", 0.2066, 0.2955, 0.6618], ["In", "4a", 0.0183, 0.4009, 0.3091], ["In", "4a", 0.3411, 0.0676, 0.0047], ["Si", "4a", 0.2717, 0.2334, 0.2485], ["Se", "4a", 0.0157, 0.2499, 0.4953], ["Se", "4a", 0.1967, 0.2626, 0.0615], ["Se", "4a", 0.201, 0.0176, 0.7982], ["Se", "4a", 0.2242, 0.4818, 0.3256], ["Se", "4a", 0.3907, 0.2397, 0.6178], ["Se", "4a", 0.4587, 0.2492, 0.304]], "relaxed_in": "vdW-DF2", "starting_structure": "a measured one from the Crystallography Open Database", "before_relaxation": {"space_group": "Cc", "cell": {"a": 12.621, "b": 7.379, "c": 12.58, "beta": 109.7}, "sites": [["Li", "4a", 0, 0.099, 0], ["Li", "4a", 0.2094, 0.312, 0.6569], ["In", "4a", 0.0208, 0.4053, 0.3112], ["In", "4a", 0.3433, 0.0672, 0.0079], ["Si", "4a", 0.2745, 0.2318, 0.2524], ["Se", "4a", 0.0157, 0.2563, 0.4948], ["Se", "4a", 0.1995, 0.2632, 0.0634], ["Se", "4a", 0.2034, 0.0186, 0.8032], ["Se", "4a", 0.2287, 0.4793, 0.3331], ["Se", "4a", 0.3962, 0.2323, 0.6213], ["Se", "4a", 0.4631, 0.2473, 0.3029]]}}, "measured": ["Measured at an unlisted temperature: a = 12.621 Å, b = 7.379 Å, c = 12.580 Å and β = 109.70° (Yin et al., Inorganic Chemistry, 2012; COD 4329225). The relaxed volume is 12.2% larger. In the measured cell, the relaxed fractional coordinates put every atom within 0.15 Å of its measured place."], "notes_on_the_results": {"notes": ["Relaxed Li₂In₂SiSe₆: space group Cc, 22 atoms in the primitive cell, 28.13 Å³ per atom, 4.00 g/cm³", "Neighbours: Li1 and Li2 have 4 Se at 2.68 to 2.79 Å [LiSe₄, with angles of 88 to 122°]. In1 and In2 have 4 Se at 2.71 to 2.76 Å [InSe₄, with angles of 93 to 118°]. Si has 4 Se (3 at 2.32 and 1 at 2.33 Å) [SiSe₄ tetrahedron, angles 104 to 116°]. Se1 has 2 In at 2.71 and 2.73 Å and 2 Li at 2.72 and 2.73 Å. Se2, Se3, Se4 and Se6 have 1 Si at 2.32 to 2.33 Å, 1 Li at 2.68 to 2.79 Å and 1 In at 2.71 to 2.76 Å. Se5 has 2 Li at 2.71 and 2.72 Å and 2 In at 2.72 and 2.73 Å. The shortest Li–Si distance is 3.77 Å and In–Si 3.84 Å.", "DFT ends in this structure both from the starting structure and from a learned potential's guess.", "Formation energy: −0.766 eV per atom, from bcc Li (space group Im-3m), tetragonal In (space group I4/mmm), Si (space group Fd-3m) and trigonal Se (space group P3_121).", "Magnetism: no moments survive from a start with parallel spins.", "Band gap (vdW-DF2): 1.08 eV, direct, at Γ."]}, "run_times": {"this_calculation": ["The learned potential PET-MAD, first guess at the structure, which DFT may not use (22 atoms): 19 s on 4 vCPUs (AMD EPYC).", "VASP, vdW-DF2 single point, 3 runs (22 atoms): from 2.0 min (15 k-points, spin-polarised, light settings) to 2.2 min (32 k-points) on 32 vCPUs (Intel Xeon), summing to 6.2 min.", "The learned potential PET-OMat, finite-difference Hessian to precondition DFT's relaxation, 2 runs (22 atoms): 17 s each on 4 vCPUs (AMD EPYC).", "VASP, vdW-DF2 relaxation, 2 runs (22 atoms): 4.0 min (15 k-points, 4 steps) and 5.8 min (9 k-points, 6 steps) on 32 vCPUs.", "VASP, vdW-DF2 single point with band energies (22 atoms, 18 k-points, bands at 55 k-points): 4.9 min on 32 vCPUs (Intel Xeon).", "Together these used 11 vCPU-hours."]}}